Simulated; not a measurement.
{"formula": "Fe2(HPO3)3", "space_group": "P6_3/m", "property": "Bader charges", "method": {"name": "r²SCAN+U (U = 2.5 eV on Fe), with Bader's analysis of the density", "program": "our DFT code", "known_error": "In our tests on over 100 crystals, our DFT code's and VASP's mean charges of an element differed by 0.01 e in the median, and by about 0.3 e at most, in perchlorates, where our DFT code's match a calculation with all the electrons."}, "notes": ["A Bader charge is not an oxidation state: in a salt it's usually smaller, and in an alloy it also counts how the atoms share the space.", "Our own script averages the atoms' charges, and gives any maximum of the density on a bond between two like atoms of a non-metal or metalloid to those atoms.", "The remaining notes are on the crystal's structure and ground state.", "In our tests on oxides, the gap in r²SCAN with a U missed measured ones by 0.5 eV on average, and was about as often too wide as too narrow.", "r²SCAN+U can choose the wrong magnetic order, or give one to a crystal that really has none."], "values": {"mean_charges_e": {"Fe": 2.06, "H": -0.58, "P": 3.69, "O": -1.5}, "mean_basin_volumes_Å3": {"Fe": 7.6, "H": 11.0, "P": 3.6, "O": 16.0}}, "structure": {"cell": {"a": 8.055, "c": 7.4}, "sites": [["Fe", "4f", "1/3", "2/3", 0.0483], ["H", "6h", 0.0244, 0.1824, 0.25], ["P", "6h", 0.3554, 0.0465, 0.25], ["O", "6h", 0.1282, 0.5139, 0.25], ["O", "12i", 0.1632, 0.7308, 0.5779]], "relaxed_in": "r²SCAN+U (U = 2.5 eV on Fe)", "starting_structure": "a measured one from the Crystallography Open Database"}, "ground_state": {"method": "r²SCAN+U", "program": "our DFT code", "energy_above_hull_meV_per_atom": 65, "magnetic_order": "antiferromagnetic"}, "notes_on_the_results": {"notes": ["The basins leave out 3% of the cell, where the density is under 0.001 electrons per bohr³."]}, "run_times": {"this_property": ["Our DFT code, r²SCAN+U single point with Bader charges (34 atoms, 5×5×5 k-mesh, spin-polarised): 35 s on 16 vCPUs (AMD EPYC)."]}}